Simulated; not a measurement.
{"formula": "CsH", "space_group": "Fm-3m", "property": "spin–orbit splittings at the band edges", "method": {"name": "r²SCAN with spin–orbit coupling", "program": "dft", "known_error": "In our tests on 11 semiconductors with no atom heavier than tellurium, r²SCAN's split-off energies were typically 5% under the measured ones (in Carrier and Wei, arXiv:cond-mat/0403409), while its gaps are usually too narrow, and its spin splittings have had only one test against measurement (Sakano et al., arXiv:1205.3005)."}, "notes": ["The bands, and so the gap, were made self-consistent with spin–orbit coupling, with no atom moved.", "The crystal has an inversion, which with time reversal keeps every level twofold, so no band's spins are split.", "The remaining notes are on the crystal's structure and ground state.", "A real form can lie above another if it is made at high pressure or temperature. DFT can also misrank two forms, as r²SCAN puts rutile above anatase, and hcp Co above bcc.", "The gap in r²SCAN+rVV10 is typically 20 to 30% too narrow, by our tests."], "structure": {"cell": {"a": 6.288}, "sites": [["Cs", "4a", 0, 0, 0], ["H", "4b", 0.5, 0.5, 0.5]], "relaxed_in": "r²SCAN+rVV10", "starting_structure": "a measured one from the Crystallography Open Database"}, "values": {"r²SCAN_gap_without_the_coupling_eV": 2.63, "r²SCAN_gap_with_the_coupling_eV": 2.63, "valence_top_at": "L", "conduction_bottom_at": "L", "valence_spin_splitting_meV": 0, "valence_spin_splitting_coefficient_α_eV_Å": 0, "conduction_spin_splitting_meV": 0, "conduction_spin_splitting_coefficient_α_eV_Å": 0}, "measured": ["Measured: band gap 4.4 eV (at zero pressure)."], "ground_state": {"method": "r²SCAN+rVV10", "program": "dft", "energy_above_hull_meV_per_atom": 6, "magnetic_order": "none"}, "notes_on_the_results": {"notes": ["Without the coupling, neither edge is a threefold level that lies clear of the other bands, so no split-off energy is given.", "The remaining notes are on the crystal's structure and ground state.", "The crystal lies 6 meV per atom above another structure of this formula, one from the Materials Project in space group Pm-3m."]}, "run_times": {"this_property": ["r²SCAN single point, 2 runs (2 atoms): 3 s (5×5×5 k-mesh) and 6 s (9×9×9 k-mesh) on 4 vCPUs (AMD EPYC).", "r²SCAN single point with band energies, 3 runs (2 atoms, 5×5×5 k-mesh): from 3 s (bands at 12 k-points) to 5 s (bands at 48 k-points) on 4 vCPUs (AMD EPYC), summing to 12 s.", "r²SCAN+SOC single point with band energies (2 atoms, 5×5×5 k-mesh, with a search for the band edges over many further k-points): 4 s on 4 vCPUs (AMD EPYC).", "Together these used 1.7 vCPU-minutes."]}}